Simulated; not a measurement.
{"film": "organosilicate glass (SiCOH) with one methyl group to each Si", "guest": "Sc", "method": "Plane-wave PAW DFT in our DFT code, at Γ, in fixed periodic cells with one added atom of the guest. Many starts were proposed by a learned potential, and r²SCAN found every structure here, with a cutoff of 330 eV, coarse grids and a held total spin. Energies are single points at those structures, with a free spin and the program's search for lower electronic states, in r²SCAN, r²SCAN+rVV10 and PBEsol at 570 eV, and in HSE06 and DD-PBE0 at 510 eV. (The cutoffs are smooth, and the program's warnings quote their upper ends, 10% higher.) Another method may prefer another site, spin or path than r²SCAN's. DD-PBE0 is PBE0 with 1/ε∞ of exact exchange, here 0.47. A full shell with a wide gap was tested for a magnetic state only in r²SCAN. There is no spin–orbit coupling, and no thermal or zero-point term. A cell's highest filled and lowest empty Kohn–Sham levels are given where they lie at the guest, shifted for its images, which can put them outside the gap.", "cells": "The film is modelled by 5 periodic cells, with no surface, which were chosen from 12 for a low energy and a wide gap. Each was built from chosen groups, with no dangling bond, by Wooten, Winer and Weaire's bond switching on our own rough springs, at a chosen 1.3 g/cm³, so its chemistry is assumed, and a deposited film has more defects. The learned potential PET-MAD-S 1.6 then relaxed each, with or without a brief anneal, and kept whichever of 70 or more local disturbances lowered it, and r²SCAN+rVV10 relaxed it to zero stress. This record uses 3 of them.", "check_against_measurements": "We found no measured energy of solution or charge level to check these against. Ten ions' bonds in silica, two silicate glasses and As₂Se₃ were a mean of 3.7% from those in X-ray absorption, and mostly too long, which missed our mark of 3%. The measured ions have compensating charges nearby, which these lack, and six are in a glass of another composition.", "known_errors": "Cells scatter by a median 0.14 eV, and in 10 trials another seed's first search moved the stablest energy by a mean of 0.15 eV (each about 6% of a typical one), and at worst by 0.65 eV. In cells four times as large, 9 energies at charge +1 moved by a mean of 0.02 eV (about 1%), 16 at +2 by 0.10 eV (2%), and 10 at higher charges by 0.25 eV (5%), and at worst by 0.53 eV. About a tenth of charged sites have a potential that is centred away from the guest, and can be further off. VASP's r²SCAN, at the same structures, differed from 21 energies of solution by a mean of 0.04 eV (1.5%). A search twice as hard found a site over 0.1 eV lower for 16 of 81 charges, and ended that much higher for 3. Real films have rarer and deeper sites, and other defects, than a few small cells do, and their density may differ.", "film_alone": {"atoms_in_a_cell": {"Si": 22, "C": 22, "O": 33, "H": 66}, "density_g_per_cm3": 1.5, "r²SCAN_permittivity_at_Γ_as_a_median_of_three_cells": {"static": 3.07, "optical": 2.14}, "gap_at_Γ_eV": {"r²SCAN": 6.06, "r²SCAN+rVV10": 5.91, "PBEsol": 5.47, "HSE06": 6.88, "DD-PBE0": 9.55}}, "definitions": "An energy of solution is that of moving one atom from its own crystal (hcp Sc, relaxed in each semilocal method on a dense mesh), or from the vacuum, to the lowest site found in a cell. Any electrons go to or from the middle of that method's gap. A real contact sets another Fermi level, and each eV higher adds the charge × 1 eV, so a negative energy needn't mean that the metal dissolves. A charge is the whole cell's, and needn't be the guest's oxidation state. Its images are corrected by Kumagai and Oba's scheme. Charges from 0 to +2 were tried. A learned potential relaxed over 100 starts in a cell, in its voids and its bonds, and at each charge r²SCAN relaxed the lowest few and some others. In cell 2 r²SCAN also started from low sites found there for Y. The guest replaces no atom, so a slow reaction with the film could end lower. A charge has values only if r²SCAN leaves no loose electron, hole or spin in the film in at least half of the cells, though the film's own bonds may take up or give a pair of electrons. A level under 0 or over the gap lies in a band. Two of the film's atoms count as bonded up to 0.33 Å over their covalent radii's sum, unless both are Si, Ge, B or P and they share two or more N, O or C neighbours. A bond is listed as broken or made only if their distance also changes by over 0.5 Å, and a metal's contacts with metals, Si or Ge aren't listed.", "stablest_charge_at_mid-gap": {"r²SCAN": "+1", "r²SCAN+rVV10": "+1", "PBEsol": "+1", "HSE06": "+1", "DD-PBE0": "+1"}, "its_mean_energy_of_solution_eV": {"from_its_crystal": {"r²SCAN+rVV10": -0.59, "PBEsol": -0.31}, "from_the_free_atom": {"r²SCAN": -4.41, "r²SCAN+rVV10": -4.78, "PBEsol": -4.84, "HSE06": -4.05, "DD-PBE0": -4.13}}, "references'_moments_μB": {"the_free_atom": 1.0, "an_atom_of_its_crystal": {"r²SCAN": 0.7, "r²SCAN+rVV10": 0.7, "PBEsol": 0.0}}, "mean_charge_levels_over_the_valence_edge_eV": {"r²SCAN": {"+2/+1": 1.47, "+1/0": 4.56}, "r²SCAN+rVV10": {"+2/+1": 1.46, "+1/0": 4.53}, "PBEsol": {"+2/+1": 1.07, "+1/0": 4.36}, "HSE06": {"+2/+1": 2.31, "+1/0": 5.28}, "DD-PBE0": {"+2/+1": 4.16, "+1/0": 6.9}}, "methods_agree_on": {"the_stablest_charge": true, "the_sign_from_its_crystal": true, "the_sign_from_the_free_atom": true}, "by_charge": {"0": {"mean_from_its_crystal_eV": {"r²SCAN+rVV10": 0.99, "PBEsol": 1.32}, "mean_from_the_free_atom_eV": {"r²SCAN": -2.88, "r²SCAN+rVV10": -3.21, "PBEsol": -3.21, "HSE06": -2.21, "DD-PBE0": -2.0}, "r²SCAN_lowest_sites": {"cell 1": {"film's_bonds_changed": {"broken": {"Si–O": 2, "C–H": 1}, "made": {"Si–C": 1, "Si–H": 1}}, "neighbours_Å": "O 2.02, O 2.07, O 2.23, O 2.26, O 2.39, O 2.45", "guest's_Bader_charge_e": 1.62, "cell's_moment_μB": 1.0, "guest's_Hirshfeld_moment_μB": 0.66, "highest_filled_level": {"over_the_film's_valence_edge_eV": 5.38, "share_on_the_guest": 0.57}, "atoms_within_3.6_Å_of_the_guest_xyz": "O -1.18 -1.64 0.00; O 2.05 0.25 0.00; O 0.28 -0.56 -2.14; O -0.01 -0.90 2.07; O 0.18 2.19 0.96; O 0.15 1.87 -1.58; Si -1.02 -2.14 1.50; Si 0.64 0.90 -2.82; Si 0.39 3.03 -0.45; Si 3.16 -0.86 -0.31; Si -0.05 -2.14 -2.57; H 0.19 -3.03 -1.45; O 2.54 -2.36 -0.10; Si 0.76 -0.29 3.39"}, "cell 2": {"from_its_crystal_eV": 0.67, "film's_bonds_changed": {"broken": {"Si–O": 3, "C–H": 1}, "made": {"Si–C": 1, "Si–H": 1, "Si–O": 1}}, "neighbours_Å": "O 1.97, O 1.99, O 2.29, O 2.45, O 2.63", "guest's_Bader_charge_e": 1.62, "cell's_moment_μB": 1.0, "guest's_Hirshfeld_moment_μB": 0.72, "highest_filled_level": {"over_the_film's_valence_edge_eV": 4.86, "share_on_the_guest": 0.63}}, "cell 3": {"from_its_crystal_eV": 1.33, "film's_bonds_changed": {"broken": {"Si–O": 2, "C–H": 1}, "made": {"Si–H": 1, "Si–O": 1}}, "neighbours_Å": "O 1.96, C 2.23, O 2.39, O 2.39, O 2.58", "guest's_Bader_charge_e": 1.61, "cell's_moment_μB": 1.0, "guest's_Hirshfeld_moment_μB": 0.66, "highest_filled_level": {"over_the_film's_valence_edge_eV": 4.67, "share_on_the_guest": 0.62}}}}, "+1": {"mean_from_the_free_atom_eV": {"r²SCAN": -4.41, "r²SCAN+rVV10": -4.78, "PBEsol": -4.84, "HSE06": -4.05, "DD-PBE0": -4.13}, "r²SCAN_lowest_sites": {"cell 1": {"charge_correction_in_that_eV": 0.53, "film's_bonds_changed": {"broken": {"Si–O": 2, "C–H": 1}, "made": {"Si–C": 1, "Si–H": 1}}, "neighbours_Å": "O 1.90, O 1.98, O 2.22, O 2.24, O 2.24, O 2.31", "guest's_Bader_charge_e": 2.1, "cell's_moment_μB": 0, "lowest_empty_level": {"over_the_film's_valence_edge_eV": 4.59, "share_on_the_guest": 0.75}}, "cell 2": {"from_its_crystal_eV": -0.66, "charge_correction_in_that_eV": 0.54, "film's_bonds_changed": {"broken": {"Si–O": 3, "C–H": 1}, "made": {"Si–C": 1, "Si–H": 1, "Si–O": 1}}, "neighbours_Å": "O 1.88, O 1.90, O 2.25, O 2.26, O 2.38", "guest's_Bader_charge_e": 2.11, "cell's_moment_μB": 0, "lowest_empty_level": {"over_the_film's_valence_edge_eV": 3.85, "share_on_the_guest": 0.75}, "atoms_within_3.6_Å_of_the_guest_xyz": "O 1.37 0.79 -1.02; O 0.56 -1.60 0.84; O -0.69 -1.55 -1.49; O 0.62 0.93 1.96; O -0.89 2.16 0.45; Si 0.00 2.46 1.83; Si 1.56 1.01 -2.61; H -2.88 -0.15 -1.47; O 0.30 0.19 -3.29; Si 1.61 -2.30 1.83; Si -0.29 -1.31 -3.12; Si -0.98 -3.15 -0.96; Si 2.06 0.49 2.72"}, "cell 3": {"from_its_crystal_eV": 0.02, "charge_correction_in_that_eV": 0.53, "film's_bonds_changed": {"broken": {"Si–O": 2, "C–H": 1}, "made": {"Si–H": 1, "Si–O": 1}}, "neighbours_Å": "O 1.90, C 2.17, O 2.21, O 2.25, O 2.55, O 2.78", "guest's_Bader_charge_e": 2.04, "cell's_moment_μB": 0, "highest_filled_level": {"over_the_film's_valence_edge_eV": 0.15, "share_on_the_guest": 0.16}, "lowest_empty_level": {"over_the_film's_valence_edge_eV": 3.91, "share_on_the_guest": 0.74}}}}, "+2": {"mean_from_its_crystal_eV": {"r²SCAN": 1.15, "r²SCAN+rVV10": 0.91, "PBEsol": 1.35}, "mean_from_the_free_atom_eV": {"r²SCAN": -2.86, "r²SCAN+rVV10": -3.28, "PBEsol": -3.18, "HSE06": -2.92, "DD-PBE0": -3.51}, "r²SCAN_lowest_sites": {"cell 1": {"from_its_crystal_eV": 0.66, "charge_correction_in_that_eV": 2.16, "film's_bonds_changed": "none", "neighbours_Å": "O 2.26, O 2.28, O 2.32, O 2.33, O 2.37, O 2.56, O 2.60", "guest's_Bader_charge_e": 1.67, "cell's_moment_μB": 1.0, "guest's_Hirshfeld_moment_μB": 0.81, "highest_filled_level": {"over_the_film's_valence_edge_eV": 1.94, "share_on_the_guest": 0.8}, "lowest_empty_level": {"over_the_film's_valence_edge_eV": 3.11, "share_on_the_guest": 0.76}, "atoms_within_3.6_Å_of_the_guest_xyz": "O -1.53 -0.20 1.65; O 0.25 1.73 -1.47; O -0.95 -1.39 -1.60; O 0.75 0.65 2.10; O 1.74 -1.54 0.43; O -2.08 0.83 -1.23; O 2.24 0.22 -1.30; Si -2.48 -0.75 -1.48; Si 2.97 -0.53 -0.04; Si -0.67 0.45 2.94; Si -1.31 2.05 -2.01; Si 1.85 1.67 -1.96; O -0.15 -3.15 0.88; Si 1.25 -3.10 0.06; O -3.18 -1.23 -0.10; O 3.18 0.53 1.17; Si -2.88 -1.18 1.50; Si 2.35 0.92 2.52; Si -0.15 -2.52 -2.55"}, "cell 2": {"from_its_crystal_eV": 1.75, "charge_correction_in_that_eV": 2.16, "film's_bonds_changed": "none", "neighbours_Å": "O 2.19, O 2.21, H 2.22, O 2.26, O 2.30, H 2.58", "guest's_Bader_charge_e": 1.68, "cell's_moment_μB": 1.0, "guest's_Hirshfeld_moment_μB": 0.78, "highest_filled_level": {"over_the_film's_valence_edge_eV": 1.22, "share_on_the_guest": 0.75}, "lowest_empty_level": {"over_the_film's_valence_edge_eV": 2.68, "share_on_the_guest": 0.75}, "atoms_within_3.6_Å_of_the_guest_xyz": "O -1.38 -0.98 -1.40; O -0.21 1.79 -1.29; H -1.27 0.95 1.56; O 2.24 0.12 -0.25; O 1.18 -1.08 1.65; C -0.95 1.97 1.29; H 0.13 2.10 1.49; Si 2.49 -1.28 0.64; Si -1.36 2.61 -0.41; O -2.93 -0.74 0.62; O 0.31 0.02 -3.08; Si 0.61 1.59 -2.73; Si -2.62 -1.79 -0.59; Si -0.99 -0.96 -3.05; H 1.19 -3.13 -0.36; C 2.19 -2.71 -0.48; H -1.45 2.55 2.07; O -1.87 -3.07 0.01"}, "cell 3": {"from_its_crystal_eV": 1.04, "charge_correction_in_that_eV": 2.15, "film's_bonds_changed": "none", "neighbours_Å": "O 2.17, O 2.18, O 2.20, O 2.22, O 2.39", "guest's_Bader_charge_e": 1.62, "cell's_moment_μB": 1.0, "guest's_Hirshfeld_moment_μB": 0.82, "highest_filled_level": {"over_the_film's_valence_edge_eV": 0.9, "share_on_the_guest": 0.77}, "lowest_empty_level": {"over_the_film's_valence_edge_eV": 2.64, "share_on_the_guest": 0.79}}}}}, "doubts": ["The cells are too small for a higher charge, which may be stabler."], "run_times": ["the guest's starting places, by geometry alone, 3 runs: 58 to 60 s each on 4 vCPUs (Intel Xeon).", "relaxations with a learned potential, and not DFT, 18 runs (144 atoms): 8 to 47 s each on one shared H100.", "relaxations at each charge, in r²SCAN at the searches' cutoff, in our DFT code, 3 runs (144 atoms): 954 to 1,667 s each on 16 vCPUs (AMD EPYC, Intel Xeon).", "relaxations at each charge, in r²SCAN at the searches' cutoff, in our DFT code, 6 runs (144 atoms): 203 to 766 s each on 4 vCPUs (AMD EPYC 9755).", "single points in r²SCAN, then r²SCAN+rVV10, then PBEsol, with the search for lower states, in our DFT code, 12 runs (143 to 144 atoms): 48 to 215 s each on 8 vCPUs (AMD EPYC, AMD EPYC 9755, Intel Xeon).", "single points in HSE06, then DD-PBE0, with the search for lower states, in our DFT code, 3 runs (143 atoms): 13 to 17 s each on one H200.", "relaxations of the film with the guest taken out, in r²SCAN at the searches' cutoff, in our DFT code, 5 runs (143 atoms): 395 to 1,083 s each on 4 vCPUs (AMD EPYC 9755, AMD EPYC 9845).", "single points in r²SCAN, with the search for lower states, in our DFT code, 5 runs (143 atoms): 77 to 150 s each on 8 vCPUs (AMD EPYC 9755, Intel Xeon).", "single points in HSE06, then DD-PBE0, with the search for lower states, in our DFT code, 9 runs (144 atoms): 27 to 33 s each on one H100.", "the free atom in r²SCAN, in our DFT code (1 atoms): 70 s on 8 vCPUs (AMD EPYC).", "the free atom in r²SCAN+rVV10, in our DFT code (1 atoms): 98 s on 8 vCPUs (AMD EPYC).", "the free atom in PBEsol, in our DFT code (1 atoms): 54 s on 8 vCPUs (AMD EPYC).", "the free atom in HSE06, in our DFT code (1 atoms): 101 s on 8 vCPUs (AMD EPYC).", "the free atom in DD-PBE0, in our DFT code (1 atoms): 152 s on 8 vCPUs (AMD EPYC).", "the guest's own crystal, relaxed in r²SCAN, in our DFT code (2 atoms): 36 s on 8 vCPUs (AMD EPYC).", "the guest's own crystal, relaxed in r²SCAN+rVV10, in our DFT code (2 atoms): 35 s on 8 vCPUs (AMD EPYC).", "the guest's own crystal, relaxed in PBEsol, in our DFT code (2 atoms): 18 s on 8 vCPUs (AMD EPYC)."]}